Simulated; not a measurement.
{"formula": "TaNb3Ru4", "space_group": "P4/mmm", "property": "plasma frequency and Fermi velocity", "method": {"name": "r²SCAN", "program": "The DFT code and BoltzTraP2 26.3.1", "known_error": "In our tests on 28 metals, its plasma frequencies missed the measured ones by 13% in the median and were mostly too high, most of all in the magnets Fe and FeSn, at 1.7 and 2.6 times the measured."}, "notes": ["BoltzTraP2 interpolated the bands from 2640 irreducible k-points. The sums over the Fermi surface are at 300 K, without spin–orbit coupling. The plasma frequency is Drude's, unscreened. All electrons are taken to have one mean free path λ, which isn't calculated. Correlations that make electrons heavier are left out."], "structure": {"cell": {"a": 3.047, "c": 13.658}, "sites": [["Ta", "1a", 0, 0, 0], ["Nb", "1b", 0, 0, 0.5], ["Nb", "2g", 0, 0, 0.25], ["Ru", "2h", 0.5, 0.5, 0.1151], ["Ru", "2h", 0.5, 0.5, 0.3842]], "relaxed_in": "r²SCAN", "starting_structure": "a calculated one from the Alexandria database"}, "values": {"plasma_frequency_eV": 5.42, "rms_fermi_velocity_1e5_m_per_s": 4.53, "resistivity_times_mean_free_path_1e-16_ohm_m2": 8.36, "lowest_plasma_frequency_eV": 4.97, "highest_plasma_frequency_eV": 5.63, "resistivity_times_mean_free_path_along_best_axis_1e-16_ohm_m2": 8.19, "resistivity_times_mean_free_path_along_worst_axis_1e-16_ohm_m2": 8.73}, "ground_state": {"method": "r²SCAN", "program": "dft", "energy_above_hull_meV_per_atom": 61, "magnetic_order": "none"}, "notes_on_the_results": {"notes": ["The plasma frequency is 5.63 eV in the ab plane and 4.97 along c, with a root mean square of 5.42. On their own k-mesh, these sums have 0.87 states per eV and atom at the Fermi level.", "The resistivity times λ is 8.19 × 10⁻¹⁶ Ω m² in the ab plane and 8.73 along c, with a harmonic mean of 8.36."]}, "run_times": {"this_property": ["r²SCAN single point with band energies, 2 runs (8 atoms, 324 k-points): 13 s (bands at 77 k-points) and 21 s (bands at 180 k-points) on 4 vCPUs (Intel Xeon).", "r²SCAN single point with band energies, 8 runs (8 atoms, 324 k-points): from 8 s (bands at 396 k-points) to 19 s (bands at 1,320 k-points) on 16 vCPUs (AMD EPYC), summing to 1.7 min.", "BoltzTraP2, band interpolation and Boltzmann transport, 5 runs (8 atoms, 10 bands): from 6 s (77 irreducible k-points) to 64 s (2,640 irreducible k-points) on 4 vCPUs (AMD EPYC), summing to 1.7 min.", "Together these used 37 vCPU-minutes."]}}